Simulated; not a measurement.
{"formula": "UGeTe4", "space_group": "Cmc2_1", "property": "Bader charges", "method": {"name": "r²SCAN+rVV10, with Bader's analysis of the density", "program": "our DFT code", "known_error": "In our tests on over 100 crystals, our DFT code's and VASP's mean charges of an element differed by 0.01 e in the median, and by about 0.3 e at most, in perchlorates, where our DFT code's match a calculation with all the electrons."}, "notes": ["Sites are numbered by element in the order of the structure's list, and are given only where an element's atoms differ by 0.05 e or more.", "A Bader charge is not an oxidation state: in a salt it's usually smaller, and in an alloy it also counts how the atoms share the space.", "Our own script averages the atoms' charges, and gives any maximum of the density on a bond between two like atoms of a non-metal or metalloid to those atoms.", "The values leave out spin–orbit coupling.", "The remaining notes are on the crystal's structure and ground state.", "A partly filled 5f shell has several states in r²SCAN, and a calculation can end in one that is up to 0.1 eV per atom above the lowest, with another gap and another ranking of the magnetic orders.", "The ground state's moments on uranium are the spins alone, without the orbital moments that spin–orbit coupling brings. The real moments on uranium, and their order, may be quite different, or they may vanish.", "With moments on an open 5f shell, the gap in r²SCAN+rVV10 was typically one to two thirds of HSE06's in our tests, both without spin–orbit coupling, which may narrow them.", "With spin–orbit coupling a gap in r²SCAN+rVV10 is usually too narrow, so it needn't be nearer the real one than the gap without.", "r²SCAN+rVV10 can choose the wrong magnetic order, or give one to a crystal that really has none."], "values": {"mean_charges_e": {"U": 1.66, "Ge": 0.24, "Te": -0.47}, "charges_of_unlike_sites_e": {"Te1": -0.45, "Te2": -0.67, "Te3": -0.41, "Te4": -0.37}, "mean_basin_volumes_Å3": {"U": 21.7, "Ge": 21.7, "Te": 37.7}}, "structure": {"cell": {"a": 4.145, "b": 16.379, "c": 11.432}, "sites": [["U", "4a", 0, 0.1556, 0], ["Ge", "4a", 0, 0.2749, 0.2147], ["Te", "4a", 0, 0.1168, 0.733], ["Te", "4a", 0, 0.2112, 0.4317], ["Te", "4a", 0, 0.4029, 0.6894], ["Te", "4a", 0, 0.486, 0.4799]], "relaxed_in": "r²SCAN+rVV10", "starting_structure": "a calculated one from the Alexandria database"}, "ground_state": {"method": "r²SCAN+rVV10", "program": "our DFT code", "energy_above_hull_meV_per_atom": 31, "magnetic_order": "antiferromagnetic"}, "run_times": {"this_property": ["Our DFT code, r²SCAN+rVV10 single point with Bader charges (24 atoms, 60 k-points, spin-polarised): 13 min on 16 vCPUs (Intel Xeon)."]}}